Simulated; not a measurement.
{"formula": "YBiO3", "space_group": "R3c", "property": "thermal expansion", "method": {"name": "the quasi-harmonic approximation to first order (Grüneisen's relation), by finite displacements in r²SCAN", "program": "Our DFT code for the forces and stresses, with our own scripts for the phonons and their sums", "known_error": "In our test of r²SCAN on 31 insulators without moments, mostly simple and all bonded in three dimensions, the mean coefficient near 300 K was typically 9% from the measured one, and nine in ten were within 20%, while the seven whose axes were compared, all uniaxial, were typically 1 × 10⁻⁶/K off along an axis and 4 at worst, which a crystal that expands more may exceed."}, "notes": ["The phonons are frozen waves at 3 special wavevectors, in supercells of up to 40 atoms, with the crystal pulled and pushed by up to 0.8%.", "The modes and the stiffness are kept as at 0 K, so above 300 K a real crystal's coefficient usually rises further than these do.", "The full quasi-harmonic approximation, which lets the crystal soften as it swells and here, as a simplification, takes each frequency as a straight line in the strain, tends to overshoot in insulators.", "The listed modes are at the volume of 0 K, and their Grüneisen parameters are for pressure from all sides. A single mode's is less sure than a group's, above all at a low frequency.", "Left out are defects, melting and other changes of phase, and any anharmonicity beyond the modes' shift with strain.", "A mean coefficient is over the directions, and at one temperature unless a range is named. The bulk moduli are Reuss's bound. Those at 0 and 300 K are the static lattice's at those temperatures' volumes, so they have only the softening that comes from swelling. The modes are grouped by frequency, and their Grüneisen parameters are weighted by heat capacity. Those, the thermal pressures and any compliances are at the volume of 0 K with zero-point motion, and the mean coefficient is the thermal pressure over three times the modulus there.", "Wavevectors q are in the reciprocal axes of the conventional cell.", "The vibrations are calculated without spin–orbit coupling, which can shift them with such heavy atoms.", "The remaining notes are on the crystal's structure and ground state.", "With spin–orbit coupling a gap in r²SCAN is usually too narrow, so it needn't be nearer the real one than the gap without."], "caution": "The crystal's structure or ground state is in some doubt; see the notes after the results.", "structure": {"cell": {"a": 6.055, "c": 15.025}, "sites": [["Y", "6a", 0, 0, 0], ["Bi", "6a", 0, 0, 0.2119], ["O", "18b", 0.0464, 0.2907, 0.1118]], "relaxed_in": "r²SCAN", "starting_structure": "a calculated one from the Materials Project"}, "values": {"mean_linear_expansion_at_300_K_1e-6_per_K": 2.1, "expansion_by_axis_at_300_K_1e-6_per_K": {"a": -0.4, "b": -0.4, "c": 7.1}, "thermal_pressure_by_axis_at_300_K_MPa_per_K": {"a": 0.05, "b": 0.05, "c": 0.5}, "compliances_at_0_K_per_TPa": {"S11 + S12": 6.1, "S13": -1.39, "S33": 14.6}, "mean_linear_expansion_by_temperature_1e-6_per_K": {"100 K": 3.6, "200 K": 2.7, "300 K": 2.1, "400 K": 1.8, "500 K": 1.7, "700 K": 1.5, "1000 K": 1.4, "1300 K": 1.4}, "mean_linear_expansion_from_300_to_1000_K_1e-6_per_K": 1.6, "fully_quasi_harmonic_expansion_at_300_K_1e-6_per_K": 2.2, "mean_gruneisen_parameter_at_300_K": 0.14, "mean_frequency_by_third_of_the_modes_cm-1": {"lowest": 104, "middle": 257, "highest": 462}, "gruneisen_parameter_by_third_of_the_modes": {"lowest": 0.7, "middle": -0.1, "highest": -0.3}, "part_of_mean_expansion_by_third_of_the_modes_1e-6_per_K": {"lowest": 4.1, "middle": -0.6, "highest": -1.4}, "thermal_pressure_at_300_K_MPa_per_K": 0.3, "zero_point_swelling_percent_of_volume": -0.19, "volume_at_300_K_Å3_per_atom": 15.91, "density_at_300_K_g_per_cm3": 7.22, "static_bulk_modulus_GPa": 46, "bulk_modulus_at_0_K_GPa": 47, "bulk_modulus_at_300_K_GPa": 46, "heat_capacity_at_constant_pressure_at_300_K_J_per_K_mol_atoms": 21.0, "specific_heat_at_300_K_J_per_g_K": 0.304, "calculated_wavevectors": [{"at": "q = (1/4, 0, 1/4)", "percent_of_zone": 25.0, "modes_as_cm-1_and_gruneisen_parameter": [[28, -2.5], [35, 0.8], [66, 2.1], [72, 2.5], [79, 3.7], [97, 0.3], [133, 0.6], [147, -0.5], [179, -0.14], [196, 1.09], [198, 0.84], [210, 0.67], [226, 1.01], [234, 0.2], [248, 0.5], [263, 0.57], [276, -0.89], [295, -1.58], [308, -0.73], [333, -0.61], [362, -1.02], [365, -1.43], [410, 0.0], [423, -0.34], [448, 0.35], [450, 0.52], [493, -0.4], [494, -1.02], [576, -0.2], [601, -0.13]]}, {"at": "q = (0, 1/4, 5/4)", "percent_of_zone": 25.0, "modes_as_cm-1_and_gruneisen_parameter": [[55, 2.6], [60, 1.8], [61, 0.9], [75, 0.4], [79, 0.1], [80, 1.7], [146, -0.9], [155, -0.6], [157, 0.3], [192, 1.15], [202, 0.85], [203, 0.88], [211, 0.63], [227, 0.18], [249, -0.87], [255, -0.05], [255, -1.36], [275, 0.72], [334, -0.85], [338, -1.47], [347, -0.81], [375, -1.13], [434, -0.04], [437, 0.15], [441, 0.33], [447, 0.22], [497, -0.63], [509, -0.83], [561, -0.09], [584, -0.1]]}, {"at": "q = (1/4, 1/4, 3/4)", "percent_of_zone": 50.0, "modes_as_cm-1_and_gruneisen_parameter": [[54, 0.7], [58, 0.4], [64, 2.2], [70, 0.6], [83, 0.1], [89, 1.0], [129, 0.1], [146, 0.2], [166, 0.0], [184, 0.87], [192, 0.79], [199, 0.91], [221, 0.31], [237, 0.31], [247, -0.47], [259, -1.11], [268, -0.08], [282, -1.03], [315, -1.08], [341, -0.82], [346, -0.82], [371, -1.22], [421, -0.06], [427, -0.39], [446, 0.39], [451, 0.5], [497, -0.48], [506, -0.85], [568, -0.12], [588, -0.13]]}]}, "ground_state": {"method": "r²SCAN", "program": "our DFT code", "energy_above_hull_meV_per_atom": 65, "magnetic_order": "none"}, "repeats": [{"of": "quasi-harmonic phonons", "report": ["Thermal expansion, quasi-harmonic to first order, in VASP with r²SCAN: our DFT code's values, corrected by the difference between the two codes, each about its own structure, at one special wavevector. At 300 K the mean linear coefficient is 2.7 × 10⁻⁶/K: 0.3 across c and 7.4 along c. At that temperature the mean Grüneisen parameter is 0.19, and the thermal pressure coefficient 0.42 MPa/K. From 300 to 1000 K the mean linear expansion averages 2.3 × 10⁻⁶/K. The bulk modulus at 300 K is 47.7 GPa. Any modes with a negative Grüneisen parameter cancel 62% of what the rest adds.", "VASP ran the phonons at one special wavevector, not at our DFT code's own set, and its values are our DFT code's, corrected by the difference between the two codes there."], "run_times": {"this_calculation": ["Our DFT code, r²SCAN single point, 60 runs (20 atoms, 32 k-points): 20 to 27 s each on 4 vCPUs (AMD EPYC), summing to 23 min."]}}], "notes_on_the_results": {"notes": ["As a check, a set that samples the zone more coarsely (2 special wavevectors, in supercells of up to 40 atoms) gives a mean coefficient of 2.5 × 10⁻⁶/K and a mean Grüneisen parameter of 0.16, both at 300 K. Along an axis the two sets' coefficients differ by up to 0.6 × 10⁻⁶/K. Both sets were chosen by the learned potentials PET-OMAD and PET-MAD, which give 2.6 and 4.6 × 10⁻⁶/K for the mean coefficient at 300 K, on structures that the potentials relaxed and DFT didn't.", "In the coarser set of wavevectors, the Grüneisen parameters of the groups of modes differ by up to 0.08, and their mean frequencies by up to 1%.", "Modes with a negative Grüneisen parameter, which stiffen as the crystal swells, take 4.8 × 10⁻⁶/K from the mean coefficient, which is 69% of what the rest adds. In the coarser set that share is 68%. They lie at 309 cm⁻¹ on average, with 79% of their kinetic energy on O.", "In DFT the crystal has no imaginary mode at the wavevectors that were calculated for these numbers, near the volume that zero-point motion gives it. It is stable throughout the zone in the learned potentials PET-OMAD, PET-MAD and PET-OMat, on structures that the potentials relaxed and DFT didn't.", "A separate calculation of its harmonic spectrum, by frozen waves, found no imaginary mode at its own wavevectors.", "The remaining notes are on the crystal's structure and ground state.", "Another structure of this formula, one built by analogy in space group C2/c, lies 14 meV per atom below the crystal.", "Without spin–orbit coupling, a wide gap in r²SCAN of an oxide of Bi is typically within about 10% of the measured edge of absorption."]}, "run_times": {"this_property": ["The learned potential PET-OMAD, relaxation, and quasi-harmonic phonons in supercells (10-atom unit cell): 49 s on 4 vCPUs (Intel Xeon).", "The learned potential PET-MAD, relaxation, and quasi-harmonic phonons in supercells (10-atom unit cell): 63 s on 4 vCPUs (Intel Xeon).", "The learned potential PET-OMat, relaxation, and quasi-harmonic phonons in supercells (10-atom unit cell): 48 s on 4 vCPUs (Intel Xeon).", "Our DFT code, r²SCAN single point, 18 runs (10 atoms, 5×5×5 k-mesh): 8 to 10 s each on 4 vCPUs (AMD EPYC), summing to 2.7 min.", "Our DFT code, r²SCAN single point, 320 runs (40 atoms, 16 k-points): from 9 s to 56 s on 16 vCPUs, summing to 90 min.", "Together these used 24 vCPU-hours."]}}